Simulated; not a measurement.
{"formula": "Nb4Ru5In", "space_group": "P4/mmm", "property": "magnetic moments under pressure", "method": {"name": "r²SCAN, from cells of slightly less and more volume with the shape and atoms relaxed, at 0 K", "program": "dft", "known_error": "In our tests of r²SCAN on three strongly magnetic metals, the net moment's fall with pressure was within 12% of the measured one in two of them, but three times too small in YFe₂, and in 29 crystals whose d ln m/d ln V was 1 or more, another meta-GGA found no magnetic order in half, and typically differed by a factor of two in the rest."}, "caution": "The crystal's structure or ground state is in some doubt; see the notes after the results.", "values": {"log_moment_slope_with_log_volume": 5.3, "hydrostatic_bulk_modulus_GPa": 220}, "structure": {"cell": {"a": 3.193, "c": 15.657}, "sites": [["Nb", "2g", 0, 0, 0.0991], ["Nb", "2g", 0, 0, 0.2985], ["Ru", "1c", 0.5, 0.5, 0], ["Ru", "2h", 0.5, 0.5, 0.1972], ["Ru", "2h", 0.5, 0.5, 0.3905], ["In", "1b", 0, 0, 0.5]], "relaxed_in": "r²SCAN", "starting_structure": "a calculated one from the Alexandria database"}, "ground_state": {"method": "r²SCAN", "program": "dft", "energy_above_hull_meV_per_atom": 67, "magnetic_order": "ferromagnetic", "kind_of_order_is_decided_in_this_method": false}, "notes_on_the_results": {"notes": ["With 2% less and more volume (steps of 0.02 in ln V), and the shape and atoms relaxed, in the same magnetic order, the pressure changes by +4.62 and −4.16 GPa, which is a bulk modulus of 220 GPa. Each 1% of volume changes a by 0.34% and c by 0.33%.", "The integral of the spin density's size, which is 0.16 μB per atom, changes by −9.76% when squeezed and by +11.45% when stretched, so d ln m/d ln V is 5.30. The net moment changes by −0.124 and +0.153 μB per formula unit.", "The remaining notes are on the crystal's structure and ground state.", "The magnetic order is undecided, since the lowest states are too close to rank with confidence. DFT often gives a metal weak moments that the real one lacks, so this one's may not be real.", "The ground state leaves out spin–orbit coupling, which is strong on Ru, and can change or remove the moments, and with them the order and any gap."]}, "run_times": {"this_property": ["r²SCAN relaxation in a fixed cell, 7 runs (10 atoms, 576 k-points, spin-polarised): from 20 s (3 steps) to 40 s (4 steps) on 16 vCPUs (AMD EPYC), summing to 3.3 min."]}}